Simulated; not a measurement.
{"title": "OH* + H* → H₂O(g), at an adatom and the nearest rest atom (N–H and In–OH) on otherwise H-covered InN(0001)-2×2 with N adatoms", "sort": "recombinative desorption", "process": "epitaxy on InN from the vapour, or its doping, pretreatment or contamination", "equation": "OH* + H* → H₂O(g)", "surface": "H-covered InN(0001)-2×2 with N adatoms: the face that ends in In, with one adatom over a hollow and one rest atom in each 2×2 unit. Each dangling bond bears H, except at the reacting site. The site is an adatom and the nearest rest atom (N and In), of which the first bears H and the second OH. In the equation, * marks a group on the surface.", "series": [{"series": "recombinative desorption, as the crystal changes (reaction: OH* + H* → H₂O(g); face: (0001)-2×2 with N adatoms; cover of the other sites: H; site: an adatom and the nearest rest atom)", "what_changes": "the crystal", "here": "InN, at an adatom and the nearest rest atom (N–H and In–OH)"}, {"series": "recombinative desorption, as the reaction changes (crystal: InN; face: (0001)-2×2 with N adatoms; cover of the other sites: H; site: an adatom and the nearest rest atom)", "what_changes": "the reaction", "here": "OH* + H* → H₂O(g), at an adatom and the nearest rest atom (N–H and In–OH)"}, {"series": "recombinative desorption, as the face changes (reaction: OH* + H* → H₂O(g); crystal: InN; cover of the other sites: H)", "what_changes": "the face", "here": "(0001)-2×2 with N adatoms, at an adatom and the nearest rest atom (N–H and In–OH)"}], "method": {"slab": "The slab has 8 atomic layers, and was built at the bulk's r²SCAN+rVV10 lattice constants. Its lowest two layers are held, as is the underside's ending of H on three dangling bonds in four and BF₃ on the fourth. The top's reconstruction and cover were chosen, and weren't tested against others. For this record DFT relaxed all but the 45 held atoms of the slab's 127 (In₄₈B₃N₅₁H₁₅OF₉), in a periodic cell of 12.25 by 12.25 Å at 120° (1.30 nm²) that is 27.5 Å high.", "dft": "Plane-wave PAW DFT in our DFT code, with a cutoff of 570 eV (around which the plane waves fade out), a 2×2 mesh of k-points shifted from Γ by 0.5 and 0.5 of a step, Gaussian smearing of 0.02 eV and a dipole correction. Each gas is one molecule in a box, at the same cutoff. Structures were converged on r²SCAN+rVV10's own forces, to 0.03 eV/Å unless a doubt says otherwise, by our optimiser, in which a learned potential only chooses the next point. Each energy is then a single point with a search for lower electronic states, magnetic ones included. The values in HSE06-D3(BJ), rev-vdW-DF2 and RPBE are such single points on r²SCAN+rVV10's structures, and not those methods' own minima or saddles. RPBE has no dispersion term, so can put a state that dispersion binds, as it does a large adsorbed molecule, far too high.", "search": "Paths were searched with the potential PET-MAD (PET-MAD-S 1.6, learned from r²SCAN without spin), with D3(BJ) added. From 1 choice of reacting atoms it relaxed 109 poses with the bonds half made, tried to climb from 2 of them to saddles, and drove the bonds from 26 other starts, and found 4 paths, repeats included. 2 of the lowest paths were then tried in DFT. The record gives one that runs downhill from the gas if there is one, and otherwise the lowest, preferring those without side reactions. A lower path, or another reaction altogether, may exist.", "zero_point_terms": "They are harmonic, from the vibrations of 11 atoms at and around the reacting bonds, with all the others held. Each is for r²SCAN+rVV10's own states, and needn't suit a method whose value is between others.", "warnings": "The optimiser's points go through the program's interface for dynamics, which can warn of a trajectory's energy whenever the search jumps to an unrelated structure. A real change of electronic state at a given structure shows against its single point, and is then listed as a doubt."}, "known_errors": ["This sort of step missed our check against measurements. Against 6 measured barriers to the desorption of H₂ from Si, Ge and diamond, and of HCl and HBr from Ge, with zero-point terms added and the lowest of our mechanisms for each, r²SCAN+rVV10 was off by 0.33 eV on average (15% of their mean size), and too high in 4. On the same structures the error was 0.34 eV (15%) in HSE06-D3(BJ), 0.43 eV (19%) in rev-vdW-DF2, 0.49 eV (21%) in RPBE. Of 8 differences over 0.3 eV between those cases, r²SCAN+rVV10 had the right sign in 8, and was off by 0.63 eV (39%) on average. Most of the references rest on desorption peaks with an assumed prefactor, and are uncertain by about 15%. The largest misses, on diamond, are each for one mechanism. ", "In 94 random steps of this kind, a second search with two to four times the tries found a path more than 0.1 eV lower, or one with no barrier, in 6, where barriers averaged 1.0 eV. Six slower ones hadn't ended, and neither search can find a mechanism that wasn't among its routes.", "On our structures, mostly of non-metals, VASP's single points repeated 133 of r²SCAN+rVV10's barriers to 0.008 eV on average (1% of their mean size), and 159 reaction energies to 0.012 eV (1%). A finer k-mesh moved such values by under 0.01 eV on average (under 1%), and by 0.17 eV at most.", "Energies are electronic ones, extrapolated to no smearing, with no zero-point, thermal or entropy terms and no spin–orbit coupling. They hold for this slab and coverage, and the slab's size wasn't varied for this case."], "doubts": ["Some of these results are doubtful; see the notes after them."], "reacting_bonds": {"site_and_mechanism": "the two groups join and leave", "bonds_to_form": ["H125–O126"], "bonds_to_break": ["N119–H125"], "bonds_free_to_break_or_stay": ["In3–O126"]}, "outcome": "No saddle was found. The path rose to a shallow minimum 2.43 eV above its start. So as far as it was followed, the step needs only the rise to the products apart. The rest of the way to the gas wasn't calculated.", "values": [{"quantity": "rise with no saddle", "definition": "The energy of the products apart less that of the surface before the step. r²SCAN+rVV10 found no saddle on the way. The other methods didn't test for one.", "eV": {"r²SCAN+rVV10": 3.26, "HSE06-D3(BJ)": 3.2, "rev-vdW-DF2": 2.83, "RPBE": 2.36}, "agreement": "The slab's 3 methods with dispersion span 0.43 eV, or 13% of r²SCAN+rVV10's value.", "zero_point_term_to_add_eV": {"r²SCAN+rVV10": -0.07}}, {"quantity": "reaction energy", "definition": "The energy of the products apart less that of the surface before the step. It's negative where the step releases energy. The surface after is the lowest of 2 relaxed forms.", "eV": {"r²SCAN+rVV10": 3.26, "HSE06-D3(BJ)": 3.2, "rev-vdW-DF2": 2.83, "RPBE": 2.36}, "agreement": "The slab's 3 methods with dispersion agree on the sign, and span 0.43 eV, or 13% of r²SCAN+rVV10's value. RPBE, without dispersion, has the same sign as r²SCAN+rVV10.", "zero_point_term_to_add_eV": {"r²SCAN+rVV10": -0.07}}, {"quantity": "reaction energy before anything leaves", "definition": "The energy of the path's end less that of the surface before the step.", "eV": {"r²SCAN+rVV10": 2.43, "HSE06-D3(BJ)": 2.43, "rev-vdW-DF2": 2.16, "RPBE": 2.05}, "agreement": "The slab's 3 methods with dispersion agree on the sign, and span 0.27 eV, or 11% of r²SCAN+rVV10's value. RPBE, without dispersion, has the same sign as r²SCAN+rVV10.", "zero_point_term_to_add_eV": {"r²SCAN+rVV10": 0.01}}, {"quantity": "desorption energy of what leaves", "definition": "The energy of the products apart less that of the path's end. It includes the surface's relaxation afterwards, and no barrier to it was searched for.", "eV": {"r²SCAN+rVV10": 0.84, "HSE06-D3(BJ)": 0.78, "rev-vdW-DF2": 0.67, "RPBE": 0.31}, "agreement": "The slab's 3 methods with dispersion agree on the sign, and span 0.17 eV, or 20% of r²SCAN+rVV10's value. RPBE, without dispersion, has the same sign as r²SCAN+rVV10.", "zero_point_term_to_add_eV": {"r²SCAN+rVV10": -0.09}}], "states": {"about": "All of these are r²SCAN+rVV10's, unless a key names another method. An atom's number is its place in the cell, and a bonded neighbour is any atom within about 1.3 times the sum of the covalent radii, which at a saddle can be a mere contact. Energies count from the surface before the step, with any arriving gas far away. Stiff vibrations are the harmonic ones above 1300 cm⁻¹, of the atoms around the reacting bonds alone. A slab's gap and edges are those of the whole thin slab at its k-points, surface states and underside included, so they aren't the material's own. Those points omit Γ, so they can overstate even the slab's gap, and serve only to compare states. Where a molecule has no bound empty level, its LUMO is a state of its box. The dipole is the whole cell's, and is positive where its positive end is on top.", "in_order": [{"state": "the surface before the step", "is": "a minimum", "energy_eV": 0.0, "lengths_Å": {"H125–O126": 3.72, "N119–H125": 1.02, "In3–O126": 2.24}, "stiff_vibrations_per_cm": [3469, 3808], "bonded_neighbours_Å": {"In3": "N17 2.10, N13 2.10, N15 2.13, O126 2.24", "N119": "H125 1.02, In7 2.24, In10 2.25, In6 2.27", "H125": "N119 1.02", "O126": "H127 0.96, In3 2.24, In6 2.50, In1 2.50"}, "bader_charges_e": {"In3": 1.59, "N119": -1.36, "H125": 0.34, "O126": -1.26}, "gap_eV": {"r²SCAN+rVV10": 1.13, "HSE06-D3(BJ)": 1.73}, "band_edges_from_the_vacuum_eV": {"r²SCAN+rVV10": {"highest_filled": -4.9, "lowest_empty": -3.77}, "HSE06-D3(BJ)": {"highest_filled": -5.26, "lowest_empty": -3.54}}, "dipole_e_Å": 2.01}, {"state": "the path's start", "is": "a minimum", "energy_eV": 0.0, "lengths_Å": {"H125–O126": 3.73, "N119–H125": 1.02, "In3–O126": 2.24}}, {"state": "the path's end", "is": "a minimum", "energy_eV": 2.43, "lengths_Å": {"H125–O126": 0.96, "N119–H125": 4.01, "In3–O126": 2.4}, "stiff_vibrations_per_cm": [1615, 3395, 3801], "bonded_neighbours_Å": {"In3": "N17 2.07, N15 2.09, N13 2.09, O126 2.40", "N119": "In7 2.20, In6 2.20, In10 2.22", "H125": "O126 0.96", "O126": "H125 0.96, H127 0.98, In3 2.40"}, "bader_charges_e": {"In3": 1.57, "N119": -1.29, "H125": 0.61, "O126": -1.22}, "gap_eV": {"r²SCAN+rVV10": 0.28, "HSE06-D3(BJ)": 0.73}, "dipole_e_Å": 1.83, "other_bonds_since_the_reactants": "In1–O126 and In6–O126 parted"}, {"state": "the surface after the step", "is": "a minimum", "bonded_neighbours_Å": {"In3": "N17 2.06, N13 2.07, N15 2.07", "N119": "In6 2.20, In7 2.20, In10 2.21"}, "bader_charges_e": {"In3": 1.45, "N119": -1.26}, "gap_eV": {"r²SCAN+rVV10": 0.08, "HSE06-D3(BJ)": 0.66}, "band_edges_from_the_vacuum_eV": {"HSE06-D3(BJ)": {"highest_filled": -4.83, "lowest_empty": -4.17}}, "dipole_e_Å": 1.65}, {"state": "the leaving gas", "is": "a molecule of H₂O", "lengths_Å": {"H125–O126": 0.96}, "stiff_vibrations_per_cm": [1642, 3812, 3913], "bonded_neighbours_Å": {"H125": "O126 0.96", "O126": "H127 0.96, H125 0.96"}, "bader_charges_e": {"H125": 0.57, "O126": -1.14}, "homo_lumo_gap_eV": {"r²SCAN+rVV10": 7.22, "HSE06-D3(BJ)": 7.97}}]}, "structures": {"about": "Positions in Å of the reacting groups and the atoms that hold them, with the vacuum along +z. The slab is periodic in its plane, so two bonded atoms may be printed a cell apart. The minima and saddles are r²SCAN+rVV10's.", "the path's start": "In1 3.93 -0.05 17.41; In3 1.14 1.77 17.01; In6 3.94 3.60 17.41; In7 1.16 5.34 17.29; In10 3.98 6.90 17.30; N13 2.01 -0.04 16.39; N15 -0.93 1.77 16.54; N17 2.01 3.57 16.40; N119 3.01 5.31 18.57; H125 2.99 5.35 19.59; O126 2.73 1.75 18.61; H127 2.57 1.73 19.56", "the path's end": "In1 4.02 -0.13 17.32; In3 0.98 1.77 16.91; In6 4.00 3.73 17.41; In7 1.24 5.33 17.40; In10 3.98 6.88 17.40; N13 2.02 0.01 16.48; N15 -1.04 1.75 16.40; N17 2.02 3.51 16.47; N119 3.05 5.29 18.63; H125 0.56 2.40 19.86; O126 0.23 1.79 19.18; H127 -0.75 1.85 19.17"}, "notes_on_the_results": {"doubts": ["The single point of the surface after the step has a force of 0.10 eV/Å, where the run that made its structure had 0.01."]}, "run_times": ["relaxations with the learned potential PET-MAD and D3(BJ) (127 atoms): 62 s on 8 vCPUs (AMD EPYC).", "search for the step's paths with the learned potential PET-MAD and D3(BJ) (127 atoms): 6,334 s on 16 vCPUs (AMD EPYC).", "r²SCAN+rVV10 relaxation in our DFT code, with the learned potential PET-MAD choosing the steps, 4 runs (124 to 127 atoms): 123 to 273 s each on 16 vCPUs (AMD EPYC, Intel Xeon).", "r²SCAN+rVV10 single point in our DFT code, with a search for lower electronic states, 7 runs (124 to 127 atoms): 229 to 900 s each on 16 vCPUs (AMD EPYC, AMD EPYC 9755, Intel Xeon).", "r²SCAN+rVV10 search for saddles and their ends in our DFT code, with the learned potential PET-MAD choosing the steps (127 atoms): 1,862 s on 16 vCPUs (AMD EPYC).", "r²SCAN+rVV10 relaxation of a molecule in our DFT code, with the learned potential PET-MAD choosing the steps (3 atoms): 13 s on 8 vCPUs (AMD EPYC).", "r²SCAN+rVV10 single point of a molecule in our DFT code, with a search for lower electronic states (3 atoms): 19 s on 8 vCPUs (AMD EPYC 9755).", "rev-vdW-DF2 single point of a molecule in our DFT code, with a search for lower electronic states (3 atoms): 15 s on 8 vCPUs (AMD EPYC 9755).", "RPBE single point of a molecule in our DFT code, with a search for lower electronic states (3 atoms): 7 s on 8 vCPUs (AMD EPYC 9755).", "HSE06-D3(BJ) single point of a molecule in our DFT code, with a search for lower electronic states (3 atoms): 14 s on 8 vCPUs (AMD EPYC 9755).", "rev-vdW-DF2 single point in our DFT code, with a search for lower electronic states (127 atoms): 294 s on 16 vCPUs (AMD EPYC 9755).", "RPBE single point in our DFT code, with a search for lower electronic states (127 atoms): 332 s on 16 vCPUs (Intel Xeon).", "HSE06-D3(BJ) single point in our DFT code, with a search for lower electronic states (127 atoms): 30 s on one H100.", "rev-vdW-DF2 single points on 2 structures in our DFT code, with a search for lower electronic states (127 atoms): 1,637 s on 16 vCPUs (Intel Xeon).", "RPBE single points on 2 structures in our DFT code, with a search for lower electronic states (127 atoms): 903 s on 16 vCPUs (Intel Xeon 6975P-C).", "HSE06-D3(BJ) single points on 2 structures in our DFT code, with a search for lower electronic states (127 atoms): 74 s on one H100.", "r²SCAN+rVV10 force constants by finite differences in our DFT code, 3 runs (124 to 127 atoms): 1,977 to 2,076 s each on 16 vCPUs (Intel Xeon, Intel Xeon 6975P-C, Intel Xeon Platinum 8488C).", "r²SCAN+rVV10 force constants by finite differences in our DFT code (3 atoms): 60 s on 8 vCPUs (AMD EPYC 9755)."]}